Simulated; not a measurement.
{"formula": "CoRuZnGe", "space_group": "F-43m", "property": "orbital make-up of the electronic states", "method": {"name": "r²SCAN, with Löwdin's projections of the states", "program": "our DFT code", "known_error": "In our tests on 61 crystals, our DFT code and VASP agreed within 0.05 eV on a centre and 1 point on a share nine times in ten, but another choice of orbitals often changes a share by 10 to 60% of itself, and typically moves a centre by 0.1 eV, or by 0.3 for an early metal's d and 0.7 for a metal's p."}, "notes": ["Our DFT code projects the states on free atoms' orbitals, made orthogonal by Löwdin's method, and our own script averages over energy, so counts and shares are approximate.", "A shell's centre is the mean energy of the middle 80% of its filled states, over all its element's atoms, and its marks are the means around their 10% and 90% points. Its count includes its share of the bonds, so a formally empty shell has one too.", "In our tests against measurement (in arXiv:1505.05245 and arXiv:2007.11150), r²SCAN put the d states of Zn and Cd 1.6 to 3.2 eV too high.", "Energies are from the Fermi level, and states are counted down to −12 eV, or −17 for Zn 3d, Ge 4s and Ge 4p. A shell may have gaps between its marks, so its centre is a mean and needn't be a level. Weight in a distant band can pull a mark far out, and the centre too.", "Densities of states are of both spins, and are converged to about 5%, except beside narrow peaks and in dips. Those at the Fermi level are averaged over about 0.1 eV, so beside a steep edge they take in its tail.", "The rest of the states lies in shells that aren't named, such as most elements' outer s, or in no orbital, as between the atoms. Most metals' empty p shells aren't projected on, so their neighbours' counts and shares take in part of that weight.", "The remaining notes are on the crystal's structure and ground state.", "r²SCAN puts the magnetic metals Cr, Fe and Co too low in energy beside many of their compounds, so one that has been made can seem unstable, most of all where that element is among its competing phases."], "caution": "The crystal's structure or ground state is in some doubt; see the notes after the results.", "values": {"filled_shells": {"Co 3d": {"electrons_per_atom": 8.0, "centre_eV": -1.79, "lower_mark_eV": -3.9, "upper_mark_eV": -0.7}, "Ru 4d": {"electrons_per_atom": 7.8, "centre_eV": -2.54, "lower_mark_eV": -5.9, "upper_mark_eV": -0.8}, "Zn 3d": {"electrons_per_atom": 9.9, "centre_eV": -7.61, "lower_mark_eV": -7.9, "upper_mark_eV": -6.7}, "Ge 4s": {"electrons_per_atom": 1.4, "centre_eV": -10.03, "lower_mark_eV": -11.4, "upper_mark_eV": -5.7}, "Ge 4p": {"electrons_per_atom": 3.1, "centre_eV": -4.72, "lower_mark_eV": -7.6, "upper_mark_eV": -2.0}}, "states_at_the_fermi_level_per_eV_per_atom": 0.27, "mean_states_per_eV_per_atom_in_ranges_from_the_fermi_level": {"−1.5 to 0 eV": 1.11, "−0.3 to 0 eV": 0.3, "0 to 0.3 eV": 0.27, "0 to 1.5 eV": 0.43}, "shares_at_the_fermi_level_percent": {"Co 3d": 37, "Ru 4d": 34, "Ge 4p": 12, "Ge 4s": 2, "Zn 3d": 2, "the rest": 13}, "states_at_the_fermi_level_per_eV_per_atom_of_its_element": {"Co 3d": 0.4, "Ru 4d": 0.37, "Zn 3d": 0.017, "Ge 4s": 0.021, "Ge 4p": 0.13}}, "structure": {"cell": {"a": 5.86}, "sites": [["Co", "4a", 0, 0, 0], ["Ru", "4b", 0.5, 0.5, 0.5], ["Zn", "4c", 0.25, 0.25, 0.25], ["Ge", "4d", 0.75, 0.75, 0.75]], "relaxed_in": "r²SCAN", "starting_structure": "a calculated one from the Open Quantum Materials Database"}, "ground_state": {"method": "r²SCAN", "program": "our DFT code", "energy_above_hull_meV_per_atom": 97, "magnetic_order": "antiferromagnetic"}, "notes_on_the_results": {"notes": ["Within 1.5 eV of the Fermi level the density of states, per eV and atom and averaged over about 0.1 eV, is highest (1.68) at the lower end of that range. Within 1.5 eV of the Fermi level it is lowest (0.22) at +1.45 eV.", "The remaining notes are on the crystal's structure and ground state.", "Only some starts reach its moments, and DFT often gives such a metal moments that the real one lacks, so this one's may not be real."]}, "run_times": {"this_property": ["Our DFT code, r²SCAN single point with density of states (8 atoms, 10×10×10 k-mesh, 19×19×19 k-mesh for the density of states, spin-polarised): 2.8 min on 16 vCPUs (AMD EPYC)."]}}